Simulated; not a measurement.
{"material": "amorphous Hf₆₉La₂₆Zr₅ oxynitride with 7% N", "family": "amorphous high-κ oxides", "design": {"base": "Hf", "second": "La", "second_percent": 26, "third": "Zr", "third_percent": 5, "fourth": null, "fourth_percent": 0, "nitrogen": 7}, "nominal_atomic_percent": {"Hf": 24.58, "La": 9.26, "N": 4.51, "O": 59.87, "Zr": 1.78}, "method": "One cell of this glass, which learned potentials quenched from the melt and DFT then relaxed. One cell's values scatter about the glass's. Springs kept the hot anions from pairing. So fast a quench leaves more disorder than a real glass has, and the composition may really crystallise or unmix. VASP then calculated the cells in r²SCAN+rVV10 at one k-point, without spin. A cell counts as relaxed if no force is over 0.15 eV/Å. A learned potential proposes how the ions follow a strain or a field, and directions in which it slides are pinned. That can leave one cell's modulus a fifth too high. The moduli are Voigt's averages, an upper bound. Neighbours are counted within 1.32 times the cation's usual distance to its three nearest anions, and their means are over the cations. The mean bond length averages each kind of bond's median. The formation energy is from the elements' crystals and molecules, whose runs had their own cutoff and k-meshes, with no correction. The electrons' responses are plain r²SCAN's. The spectrum is of independent electrons on a finer mesh, with the empty bands raised by HSE06's shift. Tauc's line is fitted where α is 30,000 to 200,000 per cm, and no gap is given where it ends well below the cells' lowest transitions. The index is at 633 nm, from ε∞ in a finite field, with that spectrum's dispersion.", "check_against_measurements": {"summary": "Against measurements on dense films and bulk glasses of oxides and oxynitrides, this method's mean error, and its root-mean-square error in a change, were: density 1% low and 5% (45 cases); Young's modulus 18% low and 21% (29 cases); index 1% high and 3% (34 cases); dielectric constant κ 3% low and 37% (76 cases); Tauc gap 13% low and 23% (31 cases, and 1 with no value). Over amorphous materials of all sorts, they were 1% high and 2% for 50 bond lengths, and 1% high and 13% for 53 coordination numbers. No formation energy or thermal conductivity was compared.", "properties": {"density": {"bar": "met", "least_change_taken_as_resolved": "12%"}, "Young's modulus": {"bar": "missed, with an error in a change of 21% (23% among films), against a bar of 11% and 64% for predicting no change", "least_change_taken_as_resolved": "26%"}, "refractive index": {"bar": "missed, with an error in a change of 4.1% among films, against a bar of 3.5% and 19% for predicting no change", "least_change_taken_as_resolved": "7%"}, "dielectric constant κ": {"bar": "missed, with an error in a change of 37% (45% among films), against a bar of 15% and 90% for predicting no change", "least_change_taken_as_resolved": "57%"}, "Tauc gap": {"bar": "missed, with an error in a change of 23%, against a bar of 9% and 39% for predicting no change", "least_change_taken_as_resolved": "26%"}, "mean bond length": {"bar": "missed, with an error in a change of 2.7% among films, against a bar of 2% and 22% for predicting no change", "least_change_taken_as_resolved": "4%"}, "mean coordination number": {"bar": "missed, with an error in a change of 13% (15% among films), against a bar of 10% and 69% for predicting no change", "least_change_taken_as_resolved": "17%"}}}, "atoms_in_the_cell": {"Hf": 25, "La": 9, "N": 5, "O": 60, "Zr": 2}, "density_g_per_cm3": 8.377, "youngs_modulus_gpa": 138.084, "mean_coordination": 6.528, "mean_bond_length_angstrom": 2.246, "formation_energy_ev_per_atom": -3.578, "bulk_modulus_gpa": 127.764, "shear_modulus_gpa": 52.31, "failures": [], "structure_from_the_learned_potential": {"cubic_cell_side_angstrom": 11.147, "positions_angstrom": {"Hf": [[5.345, 6.074, 6.165], [5.027, 2.273, 3.376], [2.749, 6.053, 4.051], [0.05, 10.431, 0.185], [2.293, 9.478, 5.54], [8.981, 4.474, 0.373], [4.535, 8.436, 8.123], [1.372, 6.498, 7.063], [2.09, 2.707, 1.051], [0.937, 6.443, 1.387], [11.146, 0.547, 3.667], [5.706, 3.156, 7.308], [7.447, 9.27, 6.916], [6.495, 6.033, 9.62], [2.682, 3.232, 5.526], [9.673, 6.853, 9.661], [0.149, 1.637, 6.621], [8.681, 1.533, 9.111], [5.381, 10.21, 10.842], [8.511, 7.883, 1.33], [8.181, 9.713, 9.959], [8.967, 4.82, 6.714], [1.882, 8.29, 9.959], [4.789, 0.307, 5.922], [10.192, 7.636, 4.542]], "La": [[8.422, 1.098, 1.552], [6.139, 9.39, 3.431], [5.256, 5.715, 1.88], [2.819, 10.602, 2.203], [10.759, 3.927, 3.614], [10.665, 9.662, 7.551], [5.69, 2.595, 11.111], [8.075, 1.342, 5.425], [2.562, 0.773, 9.006]], "N": [[10.56, 2.056, 8.499], [4.933, 6.425, 8.22], [6.617, 10.622, 5.664], [1.291, 10.12, 3.946], [9.903, 6.381, 0.781]], "O": [[3.704, 1.745, 1.924], [2.865, 6.659, 2.191], [1.242, 8.788, 0.741], [3.772, 9.178, 9.943], [6.016, 3.483, 2.213], [5.929, 8.036, 6.429], [8.924, 8.691, 5.767], [1.401, 11.033, 6.839], [6.322, 0.764, 2.973], [2.15, 5.159, 8.361], [7.681, 7.468, 10.471], [7.051, 4.939, 0.12], [10.238, 0.231, 5.647], [6.942, 0.415, 10.313], [9.214, 3.539, 2.012], [4.8, 9.681, 1.527], [1.046, 4.458, 1.563], [6.883, 4.855, 6.361], [8.281, 5.671, 8.572], [8.313, 2.645, 10.745], [1.59, 5.043, 5.503], [0.538, 6.546, 3.441], [0.457, 8.153, 6.002], [9.729, 3.152, 5.944], [2.537, 7.941, 8.041], [8.831, 8.396, 8.426], [6.891, 7.342, 2.325], [2.013, 6.408, 10.74], [10.808, 5.314, 7.447], [5.352, 3.986, 9.215], [9.544, 0.138, 10.458], [4.316, 0.672, 10.591], [4.802, 6.315, 4.241], [10.361, 10.932, 1.929], [3.845, 10.057, 7.039], [0.976, 10.07, 9.462], [1.574, 0.66, 0.292], [9.383, 8.496, 2.994], [9.404, 5.861, 5.056], [5.91, 2.27, 5.377], [7.449, 9.683, 0.776], [0.897, 2.285, 4.872], [7.607, 2.579, 7.729], [0.86, 1.937, 2.449], [1.818, 2.653, 7.343], [4.235, 4.309, 6.42], [3.79, 4.029, 0.415], [3.562, 1.531, 4.794], [9.83, 8.795, 10.826], [9.343, 1.566, 3.583], [4.866, 6.434, 10.823], [4.028, 10.023, 4.434], [0.254, 7.49, 8.832], [10.339, 4.735, 9.996], [8.431, 10.866, 8.04], [6.242, 9.306, 8.98], [2.833, 7.4, 5.597], [3.356, 4.062, 3.742], [4.599, 1.519, 7.615], [1.895, 3.02, 10.143]], "Zr": [[0.553, 3.805, 8.854], [3.544, 5.19, 9.892]]}}, "structure_relaxed_by_dft": {"cubic_cell_side_angstrom": 11.114, "positions_angstrom": {"Hf": [[5.295, 6.07, 6.129], [5.038, 2.269, 3.37], [2.732, 6.034, 4.022], [0.041, 10.407, 0.178], [2.28, 9.449, 5.532], [8.945, 4.455, 0.385], [4.509, 8.426, 8.095], [1.359, 6.471, 7.037], [2.101, 2.713, 1.054], [0.94, 6.447, 1.376], [11.1, 0.535, 3.656], [5.697, 3.174, 7.278], [7.416, 9.234, 6.919], [6.469, 6.025, 9.591], [2.67, 3.218, 5.497], [9.65, 6.824, 9.641], [0.16, 1.629, 6.594], [8.652, 1.545, 9.082], [5.357, 10.172, 10.816], [8.497, 7.871, 1.326], [8.155, 9.694, 9.938], [8.922, 4.756, 6.721], [1.866, 8.269, 9.919], [4.775, 0.314, 5.909], [10.148, 7.585, 4.539]], "La": [[8.37, 1.081, 1.553], [6.104, 9.302, 3.447], [5.243, 5.684, 1.876], [2.816, 10.594, 2.201], [10.722, 3.943, 3.643], [10.622, 9.627, 7.515], [5.664, 2.587, 11.073], [8.056, 1.326, 5.417], [2.561, 0.746, 8.984]], "N": [[10.535, 2.041, 8.476], [4.892, 6.404, 8.201], [6.593, 10.585, 5.657], [1.281, 10.069, 3.928], [9.88, 6.372, 0.744]], "O": [[3.722, 1.756, 1.912], [2.858, 6.666, 2.171], [1.219, 8.744, 0.738], [3.743, 9.165, 9.914], [6.052, 3.451, 2.202], [5.887, 8.018, 6.415], [8.877, 8.63, 5.756], [1.399, 10.989, 6.811], [6.31, 0.735, 2.975], [2.151, 5.14, 8.312], [7.671, 7.453, 10.442], [7.019, 4.938, 0.133], [10.205, 0.21, 5.639], [6.913, 0.418, 10.275], [9.217, 3.524, 2.013], [4.778, 9.629, 1.529], [1.063, 4.449, 1.58], [6.851, 4.872, 6.322], [8.252, 5.649, 8.555], [8.261, 2.642, 10.718], [1.561, 5.007, 5.456], [0.531, 6.519, 3.433], [0.449, 8.114, 5.972], [9.732, 3.12, 5.913], [2.52, 7.928, 8.001], [8.8, 8.387, 8.41], [6.886, 7.306, 2.326], [1.982, 6.375, 10.686], [10.764, 5.29, 7.431], [5.361, 3.99, 9.184], [9.515, 0.154, 10.421], [4.295, 0.671, 10.578], [4.787, 6.346, 4.198], [10.32, 10.892, 1.92], [3.823, 10.057, 7.046], [0.956, 10.04, 9.424], [1.562, 0.672, 0.264], [9.358, 8.475, 2.996], [9.368, 5.803, 5.048], [5.893, 2.273, 5.362], [7.418, 9.662, 0.781], [0.905, 2.276, 4.844], [7.642, 2.662, 7.677], [0.911, 1.88, 2.45], [1.822, 2.641, 7.314], [4.215, 4.302, 6.395], [3.794, 4.034, 0.427], [3.549, 1.524, 4.765], [9.803, 8.78, 10.798], [9.309, 1.549, 3.571], [4.839, 6.438, 10.789], [4.012, 9.981, 4.441], [0.248, 7.474, 8.787], [10.304, 4.695, 9.971], [8.383, 10.857, 8.005], [6.221, 9.268, 8.965], [2.835, 7.351, 5.593], [3.399, 4.059, 3.721], [4.612, 1.528, 7.603], [1.92, 3.038, 10.113]], "Zr": [[0.56, 3.797, 8.83], [3.53, 5.18, 9.856]]}}, "run_times": ["melt and quench on the learned potential PET-MAD-S 1.6 (with VASP's single points, to correct its pressure), 6 runs (101 atoms): 7,143 to 11,979 s each on 4 vCPUs (AMD EPYC).", "r²SCAN+rVV10 relaxation in VASP, 6 runs (101 atoms): 568 to 5,389 s each on 16 vCPUs (AMD EPYC, Intel Xeon).", "r²SCAN response to a field in VASP, 4 runs (101 atoms): 2,280 to 4,206 s each on 16 vCPUs (AMD EPYC).", "r²SCAN+rVV10 force constants in VASP, 4 runs (101 atoms): 555 to 1,772 s each on 16 vCPUs (AMD EPYC, Intel Xeon).", "r²SCAN+rVV10 elastic constants in VASP, 6 runs (101 atoms): 830 to 2,378 s each on 16 vCPUs (AMD EPYC, Intel Xeon).", "HSE06 levels in VASP, 4 runs (101 atoms): 349 to 986 s each on 16 vCPUs (AMD EPYC, Intel Xeon).", "r²SCAN optical spectrum in VASP, 4 runs (101 atoms): 990 to 1,593 s each on 16 vCPUs (AMD EPYC)."]}